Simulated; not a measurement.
{"material": "amorphous SiO₂/largely crystalline HfO₂ with an oxide layer of 75% W and 25% Pb", "family": "dipole layers between amorphous silica and largely crystalline hafnia", "design": {"dopant": "Pb", "codopant": "W", "share": 75}, "added_cations_1e14_per_cm2": {"Pb": 1.81, "W": 5.44}, "method": "Learned potentials made this structure. NEP89 quenched the two films, and PET-MAD relaxed them, and then, with every mass set to 25 u, melted the middle of the stack at 5000 K, held it at 3200 K for 4.5 ps, cooled it to 1400 K in 9 ps and then to 100 K, and relaxed it. r²SCAN at 500 eV (PAW, Γ point, dipole correction) then relaxed it for up to 12 steps, towards 0.12 eV/Å. Atoms tagged 0 stayed where the potentials put them, and those tagged 2 moved as one body. The undoped stacks' and crystalline oxides' values were calculated beforehand in the DFT code, with the same PAW files. A threshold shift is the vacuum step of a blank, which is the same stack with a layer of HfO₂, less this stack's.", "check_against_measurements": "This method missed its check: for six elements, differences between mean shifts were 0.32 V off, where 0.25 was allowed and predicting no change gives 0.44. That supports a large change's direction, and not its size. The other quantities are unchecked. No measured shift was compared for Pb. No measured shift was compared for W.", "limits": "There is no silicon channel, gate metal or fixed charge, and the layer was put at the interface by hand. The potentials have no explicit long-range electrostatics. PET-MAD's energies favour large dipoles more than r²SCAN's do, so it probably exaggerates differences between layers. The slab's free faces can set its gap. The melt's height is fixed by an assumed volume for each oxide, which the added thickness mostly repeats.", "note": "This is one small glass. Its step scatters from glass to glass by 0.6 to 1.2 V, depending on the layer, so only the mean of many is a prediction. A state's shares are as the DFT code divides it among the atoms, and another division would give other shares.", "zero_of_the_shifts": "The blank only adds HfO₂ to HfO₂, which should shift nothing, yet its vacuum step lies 0.26 ± 0.05 V from that of the stack with no layer, for an unknown cause. So the zero of these shifts is unsure by about that much, and those from the blank were mostly more negative than the measured ones.", "threshold_shift_of_all_cells_V": {"mean": -0.523, "standard_error": 0.065, "cells": 128, "mean_from_the_stack_with_no_layer": -0.258}, "r2SCAN": {"vacuum_step_hafnia_less_silica_eV": -0.979, "slab_gap_eV": 2.901, "highest_filled_state_shares": {"O": 0.96, "Si": 0.0, "Hf": 0.04, "Pb": 0.0, "W": 0.0}, "lowest_empty_state_shares": {"O": 0.38, "Si": 0.01, "Hf": 0.07, "Pb": 0.03, "W": 0.52}, "threshold_shift_V": -0.541, "largest_force_left_eV_per_angstrom": 0.094, "dopants": {"Pb": {"effective_coordination_number": 4.05, "oxygen_bond_angstrom": 2.417, "share_of_its_oxygens_on_Si": 0.4, "share_of_its_oxygens_on_Hf": 0.1}, "W": {"effective_coordination_number": 4.4, "oxygen_bond_angstrom": 1.819, "share_of_its_oxygens_on_Si": 0.31, "share_of_its_oxygens_on_Hf": 0.38}}, "Si_O_Si_bridges": 44, "oxygens_on_one_Si": 9, "O_O_bonds": 0}, "structure_from_the_learned_potentials": {"cell_angstrom": [10.5, 10.5, 31.0], "elements": "O Si O Si O O O Si O O Si Si O O Si Si O Si O Si O O O O O O Si O O Si Si O Si O O O O O O O O O Si O Si Si Si Si O O O O O O O O Si Si O O O O Si Si O O Si O O O O Si O O Hf O Hf O O O O O O O Hf Hf O Hf O O O O O O O O O O O Hf O Hf O O O Hf Hf O Hf O Hf O O O O Hf O O O O O Hf Hf Hf O Hf O Hf O O O O O Hf Hf O Hf Hf Hf O Hf O Hf O O O O O O Pb W O O O O O O O O Pb O O O W O W O W W O O W", "tags": "1001101011100111000101100011100111001000000110010111100010001011001111101211211111111112221221112222222121112221222121212221111122212112222111221111111111111111111111111111", "positions_angstrom": [[3.634, 0.78, 11.018], [8.084, 5.656, 6.88], [2.458, 1.23, 8.076], [2.772, 2.216, 11.259], [4.164, 6.25, 10.202], [4.621, 7.228, 5.785], [2.595, 3.3, 10.056], [8.967, 0.831, 7.464], [4.121, 3.122, 11.956], [6.101, 7.973, 10.799], [4.486, 4.489, 12.678], [7.81, 8.662, 7.081], [7.625, 8.585, 8.714], [8.446, 7.014, 10.714], [2.582, 6.948, 12.324], [7.588, 8.323, 10.289], [8.011, 5.58, 8.508], [2.859, 3.557, 6.047], [8.404, 7.239, 6.553], [6.681, 3.494, 14.202], [5.014, 1.647, 7.522], [8.809, 0.012, 13.521], [1.8, 7.35, 13.687], [6.356, 9.006, 6.449], [0.539, 3.223, 8.244], [4.599, 8.04, 8.248], [5.154, 0.45, 10.605], [9.002, 4.414, 10.685], [5.105, 0.143, 20.67], [5.016, 5.669, 6.199], [3.93, 6.607, 8.674], [7.958, 9.662, 11.092], [1.229, 7.388, 9.495], [0.63, 5.006, 13.681], [9.648, 1.973, 6.515], [4.716, 5.544, 7.777], [1.38, 1.279, 10.27], [10.43, 6.488, 9.232], [6.643, 5.344, 6.115], [5.637, 10.237, 9.038], [2.336, 6.854, 8.432], [2.965, 3.714, 7.658], [6.07, 1.26, 8.669], [8.482, 1.722, 11.403], [5.064, 6.93, 11.353], [10.417, 3.417, 6.726], [4.815, 8.59, 6.719], [8.902, 0.2, 11.887], [9.85, 0.458, 8.758], [10.357, 10.207, 11.371], [0.393, 1.204, 14.444], [5.204, 4.125, 14.109], [1.649, 7.096, 11.05], [3.967, 4.629, 5.452], [7.546, 1.38, 8.022], [0.984, 8.976, 9.324], [9.58, 0.335, 14.987], [3.644, 0.997, 6.934], [3.87, 9.921, 6.504], [9.304, 4.615, 6.495], [3.961, 7.808, 12.205], [1.226, 3.705, 5.743], [9.022, 5.812, 9.779], [8.698, 3.295, 11.843], [8.76, 9.914, 6.676], [3.258, 1.998, 5.687], [0.486, 0.003, 9.849], [3.658, 6.377, 15.48], [5.869, 1.875, 10.152], [7.485, 3.773, 12.83], [1.909, 2.272, 12.698], [2.073, 2.758, 8.61], [1.198, 8.18, 17.78], [3.214, 9.097, 23.726], [7.538, 1.426, 17.694], [1.308, 7.527, 21.893], [1.462, 7.983, 24.012], [5.087, 2.652, 21.912], [1.521, 2.657, 21.91], [9.866, 7.76, 19.644], [3.604, 2.584, 19.599], [2.812, 10.324, 18.234], [7.14, 2.225, 19.637], [2.566, 2.445, 17.046], [3.274, 3.605, 21.368], [3.207, 6.826, 21.407], [1.243, 4.578, 18.092], [10.213, 0.07, 25.115], [8.461, 4.168, 25.541], [4.96, 4.167, 25.548], [9.15, 5.99, 17.153], [8.464, 1.362, 25.49], [1.464, 9.422, 25.538], [4.984, 7.777, 21.985], [8.777, 3.224, 17.809], [5.536, 1.928, 17.316], [10.212, 9.098, 23.725], [8.461, 9.42, 25.541], [4.962, 6.61, 25.491], [3.214, 5.317, 25.117], [10.209, 1.32, 23.53], [3.214, 0.067, 25.117], [1.459, 6.612, 25.484], [8.53, 2.586, 21.844], [1.458, 1.363, 25.487], [10.417, 1.255, 21.379], [0.317, 6.318, 18.238], [6.756, 7.617, 19.817], [6.712, 0.068, 25.117], [3.215, 3.848, 23.726], [8.46, 2.732, 24.015], [4.759, 5.306, 21.186], [6.708, 3.849, 23.727], [3.214, 1.321, 23.535], [4.963, 9.418, 25.544], [0.373, 2.86, 17.729], [6.707, 6.571, 23.535], [10.237, 2.443, 19.752], [6.71, 9.099, 23.725], [2.487, 9.736, 15.673], [10.212, 6.57, 23.53], [8.461, 7.983, 24.014], [6.711, 5.317, 25.119], [6.56, 1.298, 21.354], [10.04, 5.254, 19.831], [3.217, 10.066, 20.152], [5.95, 9.557, 14.865], [8.238, 8.921, 19.956], [1.465, 4.17, 25.54], [3.213, 6.571, 23.533], [4.966, 1.361, 25.493], [2.235, 5.174, 20.849], [8.464, 6.609, 25.485], [6.45, 6.437, 21.398], [9.986, 6.586, 21.394], [10.213, 3.846, 23.725], [4.962, 7.981, 24.016], [1.464, 2.732, 24.013], [10.213, 5.318, 25.114], [8.531, 0.085, 21.112], [8.584, 3.721, 20.132], [8.448, 7.829, 21.868], [4.961, 2.73, 24.017], [6.711, 1.323, 23.533], [6.526, 6.282, 16.613], [1.422, 0.075, 20.876], [0.476, 0.82, 17.585], [8.151, 5.262, 21.423], [5.754, 10.402, 12.037], [4.55, 7.003, 17.477], [2.081, 5.817, 14.863], [3.103, 5.432, 12.792], [10.352, 9.598, 15.725], [7.122, 4.849, 18.821], [1.014, 6.22, 16.17], [0.079, 3.282, 15.724], [5.569, 5.609, 12.125], [6.538, 1.863, 14.313], [4.38, 4.569, 17.669], [1.876, 10.218, 13.421], [7.384, 3.936, 15.608], [3.93, 0.765, 14.063], [9.912, 3.108, 12.878], [7.65, 5.041, 17.131], [2.442, 3.96, 14.875], [4.052, 2.861, 17.871], [7.78, 10.171, 18.436], [1.403, 9.812, 17.05], [0.826, 3.202, 14.064], [3.247, 8.141, 19.915], [8.532, 1.047, 15.982], [5.595, 0.367, 13.827]]}, "structure_after_r2SCAN": {"cell_angstrom": [10.5, 10.5, 31.0], "elements": "O Si O Si O O O Si O O Si Si O O Si Si O Si O Si O O O O O O Si O O Si Si O Si O O O O O O O O O Si O Si Si Si Si O O O O O O O O Si Si O O O O Si Si O O Si O O O O Si O O Hf O Hf O O O O O O O Hf Hf O Hf O O O O O O O O O O O Hf O Hf O O O Hf Hf O Hf O Hf O O O O Hf O O O O O Hf Hf Hf O Hf O Hf O O O O O Hf Hf O Hf Hf Hf O Hf O Hf O O O O O O Pb W O O O O O O O O Pb O O O W O W O W W O O W", "tags": "1001101011100111000101100011100111001000000110010111100010001011001111101211211111111112221221112222222121112221222121212221111122212112222111221111111111111111111111111111", "positions_angstrom": [[3.606, 0.668, 10.938], [8.084, 5.656, 6.88], [2.458, 1.23, 8.076], [2.714, 2.072, 11.22], [4.13, 6.198, 10.187], [4.621, 7.228, 5.785], [2.559, 3.239, 10.073], [8.967, 0.831, 7.464], [4.081, 2.962, 11.928], [6.1, 7.829, 10.76], [4.45, 4.339, 12.617], [7.81, 8.662, 7.081], [7.625, 8.585, 8.714], [8.46, 6.959, 10.716], [2.593, 6.826, 12.31], [7.575, 8.243, 10.274], [8.011, 5.58, 8.508], [2.859, 3.557, 6.047], [8.404, 7.239, 6.553], [6.647, 3.336, 14.087], [5.014, 1.647, 7.522], [8.73, -0.086, 13.448], [1.769, 7.186, 13.653], [6.356, 9.006, 6.449], [0.539, 3.223, 8.244], [4.599, 8.04, 8.248], [5.14, 0.4, 10.569], [9.011, 4.347, 10.633], [4.982, -0.202, 20.474], [5.016, 5.669, 6.199], [3.93, 6.607, 8.674], [7.912, 9.578, 11.074], [1.232, 7.385, 9.495], [0.6, 4.804, 13.538], [9.648, 1.973, 6.515], [4.716, 5.544, 7.777], [1.367, 1.22, 10.291], [10.43, 6.488, 9.232], [6.643, 5.344, 6.115], [5.637, 10.237, 9.038], [2.336, 6.854, 8.432], [2.965, 3.714, 7.658], [6.07, 1.26, 8.669], [8.4, 1.631, 11.295], [5.068, 6.803, 11.346], [10.417, 3.417, 6.726], [4.815, 8.59, 6.719], [8.844, 0.137, 11.833], [9.85, 0.458, 8.758], [10.307, 10.158, 11.339], [0.372, 0.992, 14.396], [5.176, 3.985, 14.04], [1.675, 7.092, 11.04], [3.967, 4.629, 5.452], [7.546, 1.38, 8.022], [0.984, 8.976, 9.324], [9.531, 0.141, 14.9], [3.644, 0.997, 6.934], [3.87, 9.921, 6.504], [9.304, 4.615, 6.495], [3.997, 7.656, 12.254], [1.226, 3.705, 5.743], [9.037, 5.771, 9.774], [8.678, 3.19, 11.754], [8.76, 9.914, 6.676], [3.258, 1.998, 5.687], [0.462, -0.028, 9.848], [3.487, 6.164, 15.56], [5.845, 1.85, 10.159], [7.485, 3.676, 12.753], [1.905, 2.074, 12.686], [2.073, 2.758, 8.61], [1.097, 7.879, 17.659], [3.015, 8.763, 23.518], [7.355, 1.128, 17.552], [1.122, 7.161, 21.68], [1.263, 7.649, 23.803], [4.896, 2.322, 21.695], [1.321, 2.349, 21.699], [9.664, 7.449, 19.451], [3.36, 2.116, 19.428], [2.73, 10.023, 18.078], [6.954, 1.927, 19.441], [2.384, 2.071, 16.811], [3.086, 3.246, 21.143], [3.022, 6.482, 21.212], [1.076, 4.241, 17.907], [10.013, -0.264, 24.906], [8.262, 3.834, 25.332], [4.761, 3.833, 25.34], [8.983, 5.802, 17.086], [8.265, 1.028, 25.281], [1.265, 9.088, 25.33], [4.796, 7.446, 21.773], [8.605, 2.988, 17.683], [5.344, 1.435, 17.112], [10.012, 8.764, 23.517], [8.262, 9.086, 25.332], [4.762, 6.276, 25.283], [3.014, 4.983, 24.908], [10.01, 0.986, 23.322], [3.015, -0.267, 24.909], [1.26, 6.277, 25.275], [8.328, 2.269, 21.65], [1.259, 1.029, 25.279], [10.234, 0.923, 21.177], [0.2, 6.013, 18.106], [6.546, 7.296, 19.576], [6.513, -0.266, 24.908], [3.015, 3.514, 23.517], [8.261, 2.398, 23.806], [4.616, 4.98, 20.962], [6.509, 3.514, 23.519], [3.015, 0.987, 23.326], [4.763, 9.084, 25.336], [0.181, 2.548, 17.561], [6.508, 6.237, 23.326], [10.033, 2.115, 19.564], [6.51, 8.765, 23.516], [2.383, 9.438, 15.542], [10.012, 6.236, 23.322], [8.262, 7.649, 23.806], [6.511, 4.982, 24.91], [6.399, 0.981, 21.164], [9.905, 4.931, 19.689], [3.067, 9.763, 19.993], [6.005, 9.393, 14.778], [8.038, 8.598, 19.754], [1.266, 3.835, 25.332], [3.014, 6.237, 23.325], [4.766, 1.027, 25.285], [2.141, 4.839, 20.513], [8.264, 6.275, 25.276], [6.268, 6.122, 21.195], [9.768, 6.282, 21.2], [10.014, 3.512, 23.517], [4.763, 7.646, 23.807], [1.264, 2.398, 23.805], [10.014, 4.983, 24.905], [8.345, -0.235, 20.904], [8.409, 3.422, 19.959], [8.219, 7.529, 21.656], [4.762, 2.396, 23.809], [6.511, 0.988, 23.325], [6.348, 5.988, 16.503], [1.248, -0.244, 20.69], [0.379, 0.504, 17.484], [7.984, 4.962, 21.253], [5.708, 10.264, 11.968], [4.441, 6.519, 17.672], [1.974, 5.634, 14.806], [3.077, 5.291, 12.742], [10.257, 9.348, 15.586], [6.944, 4.571, 18.714], [0.791, 5.968, 16.031], [-0.084, 3.091, 15.575], [5.546, 5.436, 12.045], [6.506, 1.707, 14.161], [4.26, 4.053, 17.552], [1.84, 10.029, 13.355], [7.344, 3.714, 15.496], [3.894, 0.554, 14.048], [9.905, 2.88, 12.736], [7.517, 4.801, 17.037], [2.355, 3.778, 14.818], [3.86, 2.362, 17.698], [7.618, 9.869, 18.242], [1.292, 9.506, 16.912], [0.77, 3.013, 13.979], [3.069, 7.837, 19.746], [8.505, 0.849, 15.912], [5.56, 0.192, 13.764]]}, "run_times": ["melt and quench of 2 cells with the learned potential PET-MAD, 64 runs (172 atoms): 2,232 to 5,396 s each on 4 vCPUs (AMD EPYC, Intel Xeon).", "r²SCAN relaxation, 128 runs (172 atoms): 120 to 1,000 s each on 16 vCPUs (AMD EPYC, Intel Xeon).", "HSE06 single point, 4 runs (172 atoms): 479 to 562 s each on 16 vCPUs (AMD EPYC)."]}